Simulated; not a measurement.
{"formula": "Na2CeCl5", "space_group": "Cmcm", "property": "magnetic ground state among collinear orders", "method": {"name": "r²SCAN+U (U = 1 eV on Ce)", "program": "dft", "known_error": "On oxides and halides of Ce and uranium we have tested it on only two measured magnets, which are too few to give its error."}, "notes": ["The moments are spins alone, and a site's is that within a sphere whose radius is about 0.4 of its atom's shortest bond.", "In our tests on UO₂, CeO₂ and CeF₃, the gap in r²SCAN+U was about 1 to 3 eV too narrow (against the measured gaps in Chen and Kaltsoyannis, J. Phys. Chem. C 126, 11426, 2022; Lukens et al., Chemical Science, 2023; and Itoh et al., Journal of Luminescence, 2009)."], "caution": "Some of these results are doubtful; see the notes after them.", "structure": {"cell": {"a": 5.451, "b": 13.511, "c": 13.821}, "sites": [["Na", "8f", 0, 0.1457, 0.0522], ["Ce", "4c", 0, 0.8061, 0.25], ["Cl", "4c", 0, 0.251, 0.25], ["Cl", "8f", 0, 0.0447, 0.6206], ["Cl", "8f", 0, 0.3102, 0.5818]], "relaxed_in": "r²SCAN+U (U = 1 eV on Ce)", "starting_structure": "a calculated one from the Alexandria database"}, "values": {"magnetic_order": "ferromagnetic", "kind_of_order_is_decided_in_this_method": false, "net_moment_μB_per_formula_unit": 1.0, "magnetisation_T": 0.046, "site_moments_μB": {"Ce": 0.99}, "list_of_orders": [{"order": "spins opposed in none of the Ce–Ce pairs at 5.45 Å, none at 7.28 Å and all at 7.58 Å", "energy_meV_per_magnetic_atom": 0.0}, {"order": "spins opposed in none of the Ce–Ce pairs at 5.45 Å, none at 7.28 Å and half at 7.58 Å", "energy_meV_per_magnetic_atom": 0.0}, {"order": "spins opposed in none of the Ce–Ce pairs at 5.45 Å, all at 7.28 Å and half at 7.58 Å", "energy_meV_per_magnetic_atom": 0.0}, {"order": "parallel spins", "energy_meV_per_magnetic_atom": 0}, {"order": "spins opposed in all of the Ce–Ce pairs at 5.45 Å, half at 7.28 Å and half at 7.58 Å", "energy_meV_per_magnetic_atom": 0.1}]}, "ground_state": {"method": "r²SCAN+U", "program": "dft", "energy_above_hull_meV_per_atom": 68}, "notes_on_the_results": {"notes": ["By their coarse meshes of k-points, the list's energies can be several meV off.", "The lowest orders that were compared lie within 1 meV per magnetic atom of each other, so in this method the crystal would order only below about 10 K, if at all, unless other pairs of spins couple more strongly.", "Another structure of this formula, one built by analogy with a form of Na₂SmCl₅, in space group Pnma, lies 31 meV per atom below the crystal.", "The magnetic order is undecided, since the lowest states are too close to rank with confidence. One of them has opposed spins and no net moment, and the values are for another. The pairs that Cl bridges at over 140° are Ce–Cl–Ce at 5.45 Å (149°).", "This is the lowest state found from eight collinear starts. The list's distances and energies, per Ce, are from rougher runs with fewer k-points, on the structure relaxed from parallel spins. With the full k-points, and relaxed only where that promised a gain, the best other state lies within 0.1 meV per Ce of it. The list leaves out further states, from 0.0 up.", "The electrons with a U may settle in several states, and this is the lowest that a search found in this cell. The moment on Ce is the spin alone, without the orbital moment, which opposes the spin and is usually larger. A run that starts from free atoms' orbitals, with high parallel spins, ends instead in another insulating state. That lies 23 meV per atom above the lowest state that a search of the orbitals finds, with both on a starting guess that a learned potential had relaxed and DFT hadn't."]}}